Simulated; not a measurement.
{"formula": "La2MgZr", "space_group": "P4/mmm", "property": "orbital make-up of the electronic states", "method": {"name": "r²SCAN, with Löwdin's projections of the states", "program": "our DFT code", "known_error": "In our tests on 61 crystals, our DFT code and VASP agreed within 0.05 eV on a centre and 1 point on a share nine times in ten, but another choice of orbitals often changes a share by 10 to 60% of itself, and typically moves a centre by 0.1 eV, or by 0.3 for an early metal's d and 0.7 for a metal's p."}, "notes": ["Our DFT code projects the states on free atoms' orbitals, made orthogonal by Löwdin's method, and our own script averages over energy, so counts and shares are approximate.", "A shell's centre is the mean energy of the middle 80% of its filled states, over all its element's atoms, and its marks are the means around their 10% and 90% points. Its count includes its share of the bonds, so a formally empty shell has one too.", "Energies are from the Fermi level, and states are counted down to −12 eV, or −17 for La 5d and Zr 4d. A shell may have gaps between its marks, so its centre is a mean and needn't be a level. Weight in a distant band can pull a mark far out, and the centre too.", "Densities of states are of both spins, and are converged to about 5%, except beside narrow peaks and in dips. Those at the Fermi level are averaged over about 0.1 eV, so beside a steep edge they take in its tail.", "The rest of the states lies in shells that aren't named, such as most elements' outer s, or in no orbital, as between the atoms. Most metals' empty p shells aren't projected on, so their neighbours' counts and shares take in part of that weight.", "The d shell of La is wide enough to take in part of the neighbours' states, so its weight in the filled states and at the Fermi level can be too high.", "The f shell of La is empty in the free atom, so its count is mixed in from other states, and its weight in the filled states and at the Fermi level depends much on the projection."], "structure": {"cell": {"a": 3.445, "c": 10.1}, "sites": [["La", "2g", 0, 0, 0.2563], ["Mg", "1c", 0.5, 0.5, 0], ["Zr", "1d", 0.5, 0.5, 0.5]], "relaxed_in": "r²SCAN", "starting_structure": "a calculated one from the Alexandria database"}, "values": {"filled_shells": {"La 5d": {"electrons_per_atom": 2.7, "centre_eV": -1.18, "lower_mark_eV": -2.7, "upper_mark_eV": -0.2}, "La 4f": {"electrons_per_atom": 0.1, "centre_eV": -0.65, "lower_mark_eV": -1.7, "upper_mark_eV": -0.1}, "Zr 4d": {"electrons_per_atom": 2.9, "centre_eV": -0.87, "lower_mark_eV": -1.9, "upper_mark_eV": -0.2}}, "states_at_the_fermi_level_per_eV_per_atom": 1.05, "mean_states_per_eV_per_atom_in_ranges_from_the_fermi_level": {"−1.5 to 0 eV": 1.27, "−0.3 to 0 eV": 1.08, "0 to 0.3 eV": 1.02, "0 to 1.5 eV": 1.3}, "shares_at_the_fermi_level_percent": {"La 5d": 48, "Zr 4d": 28, "La 4f": 6, "the rest": 17}, "states_at_the_fermi_level_per_eV_per_atom_of_its_element": {"La 5d": 1.01, "La 4f": 0.13, "Zr 4d": 1.19}}, "ground_state": {"method": "r²SCAN", "program": "our DFT code", "energy_above_hull_meV_per_atom": 130, "magnetic_order": "none"}, "notes_on_the_results": {"notes": ["Within 1.5 eV of the Fermi level the density of states, per eV and atom and averaged over about 0.1 eV, is highest (2.20) at the upper end of that range. Within 1.5 eV of the Fermi level it is lowest (0.51) at the lower end of that range."]}, "run_times": {"this_property": ["Our DFT code, r²SCAN single point with density of states (4 atoms, 400 k-points, 2,527-point k-mesh for the density of states): 39 s on 4 vCPUs (Intel Xeon)."]}}